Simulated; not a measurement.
{"material": "A free film of tetragonal (P4₂/nmc) HfO2 with (101) faces, 6 layers of cations thick, at its crystal's own lattice, bare, doped with 1 × (1 Si for Hf) in the cell", "series": ["A free film of HfO2, 6 layers of cations thick, with 4 in each, at its crystal's own lattice, doped with 1 × (1 Si for Hf) in the cell. What changes is the phase and its face.", "A free film of a compound in the phase tetragonal (P4₂/nmc) with (101) faces, 6 layers of cations thick, at its crystal's own lattice, bare, doped with 1 × (1 Si for the host's cation) in the cell. What changes is the compound.", "A free film of tetragonal (P4₂/nmc) HfO2 with (101) faces, 6 layers of cations thick, at its crystal's own lattice, bare, doped with 1 × (a dopant's neutral group) in the cell. What changes is the dopant.", "A free film of tetragonal (P4₂/nmc) HfO2 with (101) faces, 6 layers of cations thick, at its crystal's own lattice, with both faces ended alike, doped with 1 × (1 Si for Hf) in the cell. What changes is the ending.", "A free film of tetragonal (P4₂/nmc) HfO2 with (101) faces, 6 layers of cations thick, at its crystal's own lattice, bare, doped with 1 × (1 Si for Hf) in the cell. What changes is the cell, in which a larger one dilutes the dopants."], "method": "Plane-wave PAW DFT in VASP 6.6.1, with static nuclei and a 600 eV cutoff, on a neutral periodic film of Hf23SiO48 with 14 Å of vacuum and a dipole correction. It was cut from the crystal's r²SCAN+rVV10 structure (indexed on a cell of 3.565, 3.565 and 5.157 Å at 90.0°, 90.0° and 90.0°), with a face of 7.131 × 7.212 Å at 60.4°. Energies are on a 1×2 k-mesh that is shifted off Γ. Levels are on a 2×2 one with Γ, which can miss a band's edge, and so are HSE06's energies, as differences from r²SCAN+rVV10's. One-shot HSE06 is HSE06's energy and levels on r²SCAN+rVV10's orbitals, without self-consistency. There is no vibrational energy, substrate or electrode. The cell has 24 cation sites, 4 in each layer, so the dopants aren't dilute. At each depth the learned potential PET-MAD, with an electrostatic term of ours, searched their sites and surroundings, from the undoped film's r²SCAN+rVV10 structure. The dopants stay in the named layers of cations, or for an anion beside them, and anything that only balances their charge may lie about a layer further. The middle is only 2 layers under a face's, so it isn't the bulk. It is both central layers, which dopants may share, so the sign of the vacuum's step there can depend on which the search took. r²SCAN+rVV10 relaxed the lowest few, with every atom free and steps from PET-MAD, and the other functionals' values are single points on the lowest that keeps the phase, or failing that the lowest. For the solution energy the undoped film takes up 1 cation of α-cristobalite and gives off 1 cation of monoclinic HfO2. By our own mark, a doped film keeps its phase if the bonds of the half of its cations that lie furthest from the dopants are, as vectors, within 0.16 Å of the undoped film's on average.", "known_errors": ["r²SCAN+rVV10's segregation energies, against 4 estimated from annealed surfaces (Y in ZrO2 and Al2O3, Ca in MgO and Mg in Al2O3): 143% off on average (our mark is 50%), and 3 are too large in size; 4 of 4 have the right sign. This missed our marks. Their trends across dopants, and the solution energies, are unchecked.", "The crystals' ionisation energies in HSE06, one-shot or self-consistent, against 9 from photoemission on oxides and GaN: 7% off on average (our mark is 10%), and 3 are too large in size; the changes between them are 71% off (mark 50%), and 24 of 27 go the right way. This missed our marks.", "A search with twice the effort, from another seed, found a lower form, by over 0.05 eV a cell, in 3 of 35 of the dopants' depths that keep their phase. The largest gain was 1.05 eV a cell, or 70% of their mean solution energy.", "In PBEsol, Quantum ESPRESSO's energies for each area differ from VASP's by 1.1% on average, in 82 of our bare films.", "On average over the 348 of our bare HfO2 films that had both, one-shot HSE06 differs from self-consistent HSE06 by 0.3% in the energy for each area, +0.05 eV (+0.6%) in the ionisation energy and +0.13 eV (+2.5%) in the gap.", "Another code, our DFT code, with its own PAW files, puts the polar, antipolar and tetragonal crystals' r²SCAN+rVV10 energies over the monoclinic's within 2.1 meV per cation of VASP's, and within 3.5%.", "A dopant's own empty level may be further off. One-shot gaps are wider than self-consistent ones by 10% in TiO2, 32% in CeO2, and within 5% of them in our other compounds that had both.", "A doped film often has several nearly tied forms, and which is lowest can change the vacuum's step by 1 eV, or as much as its whole size."], "doubts": ["Some of these results are doubtful; see the notes after them."], "thickness_at_the_crystal's_density_nm": 1.76, "segregation_energy_eV_per_Si": {"about": "The film's energy with the dopants there, over that with them in its middle.", "in the top layer": {"r²SCAN+rVV10": -0.116, "r²SCAN": -0.24, "PBEsol": -0.132, "LDA": 0.026, "one-shot HSE06": -0.451, "methods_agree_on_the_sign": "too close to tell"}, "in the second layer": {"r²SCAN+rVV10": -0.106, "r²SCAN": -0.159, "PBEsol": -0.12, "LDA": -0.068, "one-shot HSE06": -0.247, "methods_agree_on_the_sign": "yes"}}, "about_the_edges": "Against the vacuum beside each face. The film's own edges are its last filled and first empty levels, wherever in the film they lie.", "the_undoped_film's_own_edges_eV": {"r²SCAN+rVV10": {"top": {"ionisation_energy": 7.16, "electron_affinity": 2.4}, "bottom": {"ionisation_energy": 7.15, "electron_affinity": 2.4}, "gap": 4.76}, "one-shot HSE06": {"top": {"ionisation_energy": 7.91, "electron_affinity": 1.93}, "bottom": {"ionisation_energy": 7.9, "electron_affinity": 1.93}, "gap": 5.97}}, "about_the_sites": "Coordinations are Hoppe's effective ones, with their weighted bond lengths, and charges are Bader's.", "with_the_dopants": {"in the top layer": {"search": "PET-MAD relaxed 181 starts, of which 68 left the phase, and r²SCAN+rVV10 relaxed 6. Of PET-MAD's starts, 7 came from the forms that like dopants or hosts take. The others ended -0.69 (out of the phase), +0.17, +0.17, +0.17 and +0.21 eV from this one.", "r²SCAN+rVV10_change_in_the_bonds_far_from_them_A": 0.03, "that_change_in_each_layer_from_the_top_A": [0.79, 0.34, 0.15, 0.05, 0.02, 0.01], "solution_energy_eV_per_Si": {"r²SCAN+rVV10": 0.689, "r²SCAN": 0.666, "PBEsol": 0.612, "LDA": 0.685, "one-shot HSE06": 0.616, "methods_agree_on_the_sign": "yes"}, "change_from_the_undoped_film_in_the_top's_vacuum_over_the_bottom's_eV": {"r²SCAN+rVV10": 0.13, "r²SCAN": 0.14, "PBEsol": 0.13, "LDA": 0.12}, "the_film's_own_edges_eV": {"r²SCAN+rVV10": {"top": {"ionisation_energy": 7.29, "electron_affinity": 3.1}, "bottom": {"ionisation_energy": 7.16, "electron_affinity": 2.97}, "gap": 4.19}, "one-shot HSE06": {"top": {"ionisation_energy": 8.04, "electron_affinity": 2.66}, "bottom": {"ionisation_energy": 7.91, "electron_affinity": 2.53}, "gap": 5.38}}, "r²SCAN+rVV10_sites": [{"what": "Si", "depth_under_the_top_layer_A": 0.19, "coordination": 4.0, "bond_A": 1.644, "bader_charge_e": 3.19}]}, "in the second layer": {"search": "PET-MAD relaxed 180 starts, of which 2 left the phase, and r²SCAN+rVV10 relaxed 3. Of PET-MAD's starts, 6 came from the forms that like dopants or hosts take. The others ended +0.04 and +0.04 eV from this one.", "r²SCAN+rVV10_change_in_the_bonds_far_from_them_A": 0.04, "that_change_in_each_layer_from_the_top_A": [0.44, 0.34, 0.18, 0.07, 0.03, 0.02], "solution_energy_eV_per_Si": {"r²SCAN+rVV10": 0.698, "r²SCAN": 0.747, "PBEsol": 0.625, "LDA": 0.591, "one-shot HSE06": 0.821, "methods_agree_on_the_sign": "yes"}, "change_from_the_undoped_film_in_the_top's_vacuum_over_the_bottom's_eV": {"r²SCAN+rVV10": 0.18, "r²SCAN": 0.18, "PBEsol": 0.17, "LDA": 0.16}, "the_film's_own_edges_eV": {"r²SCAN+rVV10": {"top": {"ionisation_energy": 7.34, "electron_affinity": 2.7}, "bottom": {"ionisation_energy": 7.16, "electron_affinity": 2.52}, "gap": 4.64}, "one-shot HSE06": {"top": {"ionisation_energy": 8.09, "electron_affinity": 2.21}, "bottom": {"ionisation_energy": 7.91, "electron_affinity": 2.03}, "gap": 5.87}}, "r²SCAN+rVV10_sites": [{"what": "Si", "depth_under_the_top_layer_A": 2.9, "coordination": 4.0, "bond_A": 1.68, "bader_charge_e": 3.21}]}, "in the middle": {"search": "PET-MAD relaxed 182 starts, of which 47 left the phase, and r²SCAN+rVV10 relaxed 3. Of PET-MAD's starts, 8 came from the forms that like dopants or hosts take. The others ended +0.00 and +0.04 eV from this one.", "r²SCAN+rVV10_change_in_the_bonds_far_from_them_A": 0.09, "that_change_in_each_layer_from_the_top_A": [0.14, 0.23, 0.31, 0.2, 0.09, 0.05], "solution_energy_eV_per_Si": {"r²SCAN+rVV10": 0.805, "r²SCAN": 0.906, "PBEsol": 0.744, "LDA": 0.659, "one-shot HSE06": 1.067, "methods_agree_on_the_sign": "yes"}, "change_from_the_undoped_film_in_the_top's_vacuum_over_the_bottom's_eV": {"r²SCAN+rVV10": 0.11, "r²SCAN": 0.11, "PBEsol": 0.1, "LDA": 0.1}, "the_film's_own_edges_eV": {"r²SCAN+rVV10": {"top": {"ionisation_energy": 7.05, "electron_affinity": 2.72}, "bottom": {"ionisation_energy": 6.93, "electron_affinity": 2.61}, "gap": 4.32}, "one-shot HSE06": {"top": {"ionisation_energy": 7.81, "electron_affinity": 2.23}, "bottom": {"ionisation_energy": 7.7, "electron_affinity": 2.12}, "gap": 5.58}}, "r²SCAN+rVV10_sites": [{"what": "Si", "depth_under_the_top_layer_A": 5.74, "coordination": 4.0, "bond_A": 1.689, "bader_charge_e": 3.2}]}}, "r²SCAN+rVV10_structure_with_the_dopants_in_the_top_layer": {"cell_A": [[7.131, 0.0, 0.0], [3.565, 6.269, 0.0], [0.0, 0.0, 30.8]], "fractional_positions": {"O": "0.1694 0.3365 0.7725; 0.6741 0.1915 0.7684; 0.5304 0.8019 0.7596; 0.1601 0.7621 0.7420; 0.8509 0.3909 0.7101; 0.2395 0.0290 0.7077; 0.7562 0.9242 0.7074; 0.3161 0.3679 0.6996; 0.4614 0.6642 0.6777; 0.9651 0.5981 0.6603; 0.9396 0.0682 0.6571; 0.4656 0.0684 0.6400; 0.5849 0.3403 0.6150; 0.0827 0.2713 0.6147; 0.1618 0.7204 0.6097; 0.6496 0.7042 0.6071; 0.7889 0.9579 0.5711; 0.2844 0.9430 0.5668; 0.2972 0.3769 0.5608; 0.8008 0.3898 0.5504; 0.9412 0.6197 0.5205; 0.4323 0.6055 0.5204; 0.4880 0.0405 0.5118; 0.9875 0.0372 0.5105; 0.6180 0.2681 0.4730; 0.1181 0.2716 0.4724; 0.6437 0.6996 0.4651; 0.1426 0.7070 0.4618; 0.2839 0.9318 0.4253; 0.7792 0.9290 0.4252; 0.3203 0.3660 0.4160; 0.8161 0.3675 0.4159; 0.9554 0.5906 0.3774; 0.4531 0.5917 0.3771; 0.9821 0.0293 0.3696; 0.4807 0.0337 0.3683; 0.1191 0.2541 0.3291; 0.6218 0.2542 0.3290; 0.6517 0.6979 0.3215; 0.1493 0.6982 0.3212; 0.2924 0.9160 0.2838; 0.7896 0.9172 0.2835; 0.3183 0.3583 0.2765; 0.8171 0.3609 0.2760; 0.4583 0.5787 0.2337; 0.9593 0.5791 0.2337; 0.9848 0.0324 0.2279; 0.4828 0.0324 0.2275", "Hf": "0.4537 0.1253 0.7462; 0.0199 0.5531 0.7276; 0.9137 0.0871 0.7263; 0.7802 0.4284 0.6437; 0.7873 0.8998 0.6358; 0.2720 0.9356 0.6330; 0.2819 0.4000 0.6317; 0.1195 0.7505 0.5413; 0.6171 0.2496 0.5402; 0.6215 0.7342 0.5391; 0.1182 0.2416 0.5380; 0.4620 0.0710 0.4449; 0.9596 0.5710 0.4446; 0.4612 0.5651 0.4442; 0.9622 0.0669 0.4436; 0.3012 0.8929 0.3503; 0.8010 0.8914 0.3499; 0.7985 0.3978 0.3485; 0.2991 0.3964 0.3484; 0.6381 0.2177 0.2575; 0.1389 0.2155 0.2574; 0.6336 0.7303 0.2543; 0.1336 0.7297 0.2543", "Si": "0.3752 0.7773 0.7252"}}, "notes_on_the_results": {"doubts": ["The film with the dopants in the top layer is only metastable. Another, in which the bonds far from them change by 0.49 Å, lies 0.69 eV a cell lower in r²SCAN+rVV10. No barrier towards the lower film was calculated, so this one may only rest on a shoulder on the way there.", "PET-MAD hasn't shown that the film with the dopants in the top layer returns to its phase with the host's own atoms put back, so its values may include a lasting rearrangement of the host.", "The undoped film may have such a lower form too, whether or not its own record has found one, so this doesn't show that the dopants cause it."]}, "run_times": ["a crystal's r²SCAN+rVV10 relaxation in VASP, with steps from PET-MAD, 2 runs (12 atoms): 264 to 447 s each on 8 vCPUs (AMD EPYC).", "a search of the faces with the learned potential PET-MAD, 2 runs (72 atoms): 217 to 561 s each on 16 vCPUs (AMD EPYC).", "a film's r²SCAN+rVV10 relaxation in VASP, with steps from PET-MAD, 14 runs (72 atoms): 987 to 2,211 s each on 16 vCPUs (AMD EPYC, Intel Xeon).", "a search of the dopants' sites with the learned potential PET-MAD, 6 runs (72 atoms): 272 to 403 s each on 32 vCPUs (AMD EPYC, Intel Xeon).", "a search of the dopants' sites with the learned potential PET-MAD, 6 runs (72 atoms): 50 to 269 s each on 8 vCPUs (AMD EPYC).", "a film's single points in VASP, in r²SCAN+rVV10, r²SCAN, PBEsol and the LDA, with Bader's charges by critic2, 4 runs (72 atoms): 1,161 to 1,929 s each on 16 vCPUs (AMD EPYC).", "a film's one-shot HSE06 single point in VASP, after one in r²SCAN+rVV10, 4 runs (72 atoms): 1,028 to 1,206 s each on 32 vCPUs (AMD EPYC).", "a crystal's single points in VASP, in r²SCAN+rVV10, r²SCAN, PBEsol and the LDA, with Bader's charges by critic2, 2 runs (12 atoms): 203 to 244 s each on 8 vCPUs (AMD EPYC).", "a crystal's one-shot HSE06 single point in VASP, after one in r²SCAN+rVV10, 3 runs (12 atoms): 104 to 234 s each on 8 vCPUs (AMD EPYC).", "a crystal's r²SCAN+rVV10 relaxation in VASP, with steps from PET-MAD (12 atoms): 473 s on 16 vCPUs (AMD EPYC).", "a crystal's single points in VASP, in r²SCAN+rVV10, r²SCAN, PBEsol and the LDA, with Bader's charges by critic2 (12 atoms): 176 s on 16 vCPUs (AMD EPYC)."]}